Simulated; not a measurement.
{"formula": "TiNb3N4", "space_group": "Pm-3m", "property": "core-level shift in X-ray photoemission", "of": {"line": "N 1s", "reference": "TiN, in space group 225"}, "method": {"name": "r²SCAN without spin–orbit coupling, with a core electron lifted to the Fermi level on one atom in a supercell of 64 atoms, and the valence electrons relaxed (ΔSCF). Our own script subtracts the reference crystal's result", "program": "VASP 6.6.1", "known_error": "In our tests on 43 lines of metals it missed the measured shifts by 0.3 eV on average, and Pd's and Pt's in intermetallics were about 0.6 too high."}, "notes": ["The sites of N are numbered as the structure lists them, and a value without a site is the mean over its atoms.", "A positive shift is a higher binding energy than the reference's. The initial-state part is from the level's depth in the ground state, and the screening part is positive where the hole is screened less well than in the reference. Satellites, vibrations and surfaces are left out.", "The level's depth is from the crystal's own cell, and the screening part from two runs of the supercell with the same settings, with the hole and without. There the hole's atom is a species of its own, and the others may have softer PAW files.", "The reference was calculated at its measured structure."], "values": {"binding_energy_from_the_fermi_level_eV": 397.6, "binding_energy_shift_eV": 0.43, "initial_state_part_eV": 0.58, "screening_part_eV": -0.15, "binding_energy_from_the_fermi_level_by_site_eV": {"N1": 397.75, "N2": 397.56}, "binding_energy_shift_by_site_eV": {"N1": 0.58, "N2": 0.38}, "initial_state_part_by_site_eV": {"N1": 0.74, "N2": 0.53}, "screening_part_by_site_eV": {"N1": -0.17, "N2": -0.15}, "counted_from": "the Fermi level", "reference_counted_from": "the Fermi level"}, "structure": {"cell": {"a": 4.373}, "sites": [["Ti", "1a", 0, 0, 0], ["Nb", "3c", 0, 0.5, 0.5], ["N", "1b", 0.5, 0.5, 0.5], ["N", "3d", 0.5, 0, 0]], "relaxed_in": "r²SCAN", "starting_structure": "an ordered model of a disordered alloy, made by putting other elements into a structure from the Materials Project or the Crystallography Open Database and relaxing it with the learned potential PET-OMat"}, "ground_state": {"method": "r²SCAN", "program": "our DFT code", "energy_above_hull_meV_per_atom": 178, "magnetic_order": "none"}, "run_times": {"this_property": ["VASP, r²SCAN ground state with its core levels, 2 runs: 46 s (2 atoms, 22×22×22 k-mesh) and 58 s (8 atoms, 11×11×11 k-mesh) on 16 vCPUs (AMD EPYC).", "VASP, r²SCAN ΔSCF core-level binding energy from a ground state and a core-hole run, 3 runs: from 6.1 min (54 atoms, 4×4×4 k-mesh) to 13 min (64 atoms, 32 k-points) on 16 vCPUs (AMD EPYC), summing to 26 min.", "Together these used 7.4 vCPU-hours.", "Its runs, timed or not, include those on its reference."]}}